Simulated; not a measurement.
{"property": "capture of carriers at a defect's level", "host": "α-Al₂O₃", "formula": "Al2O3", "space_group": "R-3c", "defect": "Zn on a site of Al next to an interstitial H", "symbol": "Zn_Al–H_i", "level": "(0/-1)", "method": "Every value is calculated by DFT, and not measured, in our plane-wave PAW DFT code. Each is under its method's name: the screened hybrid HSE06; DD-r²SCAN, which is r²SCAN with a share of 1/ε∞ = 0.322 of unscreened exact exchange; the middle-range hybrid HISS; or plain r²SCAN, whose gap is too narrow. The cell has 190 sites, on r²SCAN's lattice, with one mean-value k-point and smooth cutoffs centred on 510 eV (HSE06 and HISS) and 540 eV (DD-r²SCAN and r²SCAN). Each charge's start came from a search of many sites, shapes and spins in r²SCAN and HSE06, on an earlier build. HSE06 relaxed those starts. To find two states that a downhill path joins, one charge's structure is then given the other charge and relaxed. Each method relaxed both states at those spins, and followed each along the line through the minima, with closed shells kept unpolarised. Lower electronic states were searched for at both minima's structures, and not at the other points. The points take a looser SCF tolerance than the default, which moved a test's energy by under 0.2 meV. Where the carrier leaves its orbital on the defect, the difference of the two curves is extended as a straight line. Levels have Kumagai and Oba's correction (Phys. Rev. B 89, 195205), and count from that method's own band edges. The ions beyond the cell are added, as a second vibration that a point charge displaces, to the relaxation energies, Huang–Rhys factors, light, barriers and cross-sections. Cross-sections follow Alkauskas, Yan and Van de Walle (Phys. Rev. B 90, 075202), on each method's anharmonic curves. All take HSE06's electron–phonon coupling with the bands within 26 meV of the edge, uncorrected for the cell's charge, and a point charge's Sommerfeld factor at HSE06's harmonic mean mass. That analysis is by our own code. There is no spin–orbit coupling, dispersion term, vibrational entropy or narrowing of the gap by vibrations.", "lab_check": {"result": "This kind missed most of the marks that were set before it was compared with measurements. Only its levels passed. The figures are HSE06's, mostly for Si, Ge and GaN, and no gate oxide or silicon nitride was checked.", "levels": "Passed in HSE06 and DD-r²SCAN, and missed in the other two. 55 of 57 were found, and missed by 0.13 eV on average (10% of the gap), and by up to 0.67. DD-r²SCAN's missed by 0.13, HISS's by 0.18 and r²SCAN's by 0.28. Differences within a host missed by 0.14 eV, which is 90% of their mean size, though those over 0.2 eV had the right sign in 93% of pairs. The only three in oxides (Ga₂O₃ and ZnO) were all about 0.4 eV too shallow (34 to 71% of their depth). HSE06's gaps of GaN and AlN are 8% too narrow, and the other hybrids' 5 to 16% too wide. Oxides' gaps may be further off.", "relaxation_energies": "Missed. 20 were too large by 0.17 eV on average (53% of the measured mean), as an offset and not a factor, and the other hybrids' were larger still. In GaN about 0.07 eV of that comes from how the measured ones are defined. Changes within a host were good to 28%, and those over 0.1 eV had the right sign in 96% of pairs. Ten phonon energies were 37% too low, largely as they leave out the ions beyond the cell.", "light": "Missed. All 16 energies were too low, by 0.45 eV on average (17%; DD-r²SCAN's missed by 12% and HISS's by 11%) and by up to 1.3 in ZnO, though changes over 0.2 eV within a host all had the right sign. Ten widths in GaN were within 11% on average, but their order was unreliable.", "cross_sections": "Missed badly. 30 of 44 got a value. The 16 that release under three times their relaxation energy were off by a median factor of 10, and by up to 10⁵. The other 14 were off by a median factor of about 6,000, and by up to 10¹⁰ or more, nearly all too low, as were all 7 at attractive centres.", "barriers": "Missed. The cross-sections' own had a value for only 11, which missed by 0.02 eV on average, or as much as their size. Of the 16 classical barriers on the curves, 8 were under 0.1 eV, and the rest were 0.12 to 2.3 eV. So a high barrier or a small cross-section here doesn't show that the real capture is slow."}, "known_error": "A random sample, of 69 levels of 25 defects, was repeated in HSE06 in a cell about twice as large, at one k-point. In gaps over 2 eV the levels moved by 0.3% of the gap on average, the relaxation energies by 1.5% of their mean and the barriers by 5% of theirs. In narrower gaps those were 1.3%, 7% and 27%, the last mostly in a few cases. Cross-sections typically moved under twofold, but at worst by over 10⁵ (in Ge). By the later, fuller set of those repeats, about one in nine distances between the minima, and one in seven Huang–Rhys factors, moved by 10% or more. Searching 26 crossings in all coordinates changed their barriers by about 20% of their mean, and lowered 5 by over 0.1 eV. In a small cell, VASP's HSE06 repeated 172 sums of the two relaxation energies to 0.3% of their mean in the wider gaps, and to 0.5% in the narrower. In one more it ended in another electronic state, and was 55% higher. A barrier that rests on an extended curve is rough. Searching 61 defects again, with three times the random moves, found a lower state at 7 of their 183 stable charges (4%).", "definitions": "Q is the mass-weighted distance along the straight line from the higher charge's minimum (x = 0) to the lower's (x = 1). A charge's relaxation energy is its energy at the other's structure above its own minimum. Its phonon energy is from the cell's curvature along Q about that minimum, and its Huang–Rhys factor counts the phonons in its relaxation. A barrier on the curves is the least classical energy at which the two states meet, with the carrier at its band's edge. Tunnelling or a crossing off the line can make a real activation energy far lower, and a repulsive centre's field adds to it. Marcus's is (released − λ)²/4λ, for the mean relaxation energy λ, where the two are within twofold. A capture is inverted if it releases more than the final charge's relaxation energy. Light's energies are vertical ones, between the level and that band's edge. They're given where they lie in the gap and both charges keep the carrier on the defect, and don't show that it glows. A width is at half height, for a Gaussian. It takes one vibration along the line for all those in the cell, and so is narrower than they would give wherever soft and stiff ones both take part. A cross-section is for direct capture by many phonons alone, into one final structure, and is the coefficient over √(3kT/m), with the density-of-states mass. It leaves out capture through excited or hydrogen-like states, other vibrations, Auger capture and light, so a real one can be far larger. The carrier is taken to be in its band, though many oxides trap holes by themselves. A host's atom between the sites, with an empty site beside it, has sometimes just swung aside by about 1 Å, with its bonds whole. A small v is a vacancy.", "notes_with_values_in_HSE06_unless_they_name_another_method": ["Some of these results are doubtful; see the notes after them."], "band_gap_eV": {"HSE06": 8.11, "DD-r²SCAN": 10.15, "HISS": 9.45, "r²SCAN": 7.15}, "level_above_valence_band_eV": {"HSE06": 6.37, "DD-r²SCAN": 7.42, "HISS": 7.1, "r²SCAN": 5.38}, "distance_between_the_minima_u½Å": {"HSE06": 2.68, "DD-r²SCAN": 2.62, "HISS": 2.66, "r²SCAN": 2.74}, "longest_move_of_an_atom_Å": {"HSE06": 1.01, "DD-r²SCAN": 1.01, "HISS": 1.01, "r²SCAN": 1.0}, "part_of_each_relaxation_energy_from_ions_beyond_the_cell_eV": 0.39, "states": [{"charge": 0, "net_spin_μB": 0, "structure_in_HSE06": "One Zn lies on a 6-fold site of Al, with 6 O at 1.94 to 2.12 Å and 1 H at 2.00 Å. One H lies between the sites, with 1 O at 0.98 Å. Those two atoms are 2.00 Å apart.", "relaxation_energy_eV": {"HSE06": 4.12, "DD-r²SCAN": 4.51, "HISS": 4.57, "r²SCAN": 3.7}, "phonon_energy_meV": {"HSE06": 185, "DD-r²SCAN": 201, "HISS": 197, "r²SCAN": 179}, "Huang_Rhys_factor": {"HSE06": 24.0, "DD-r²SCAN": 24.0, "HISS": 25.0, "r²SCAN": 22.0}}, {"charge": -1, "net_spin_μB": 1, "structure_in_HSE06": "One Zn lies on a 6-fold site of Al, with 1 H at 1.77 Å and 6 O at 1.99 to 2.15 Å. One H lies between the sites, with 1 Zn at 1.77 Å, 1 Al at 1.96 Å and 6 O at 2.05 to 2.11 Å. Those two atoms are 1.77 Å apart.", "relaxation_is_a_rough_one_from_an_extended_curve_in": "HSE06, DD-r²SCAN, HISS and r²SCAN", "relaxation_energy_eV": {"HSE06": 3.62, "DD-r²SCAN": 4.14, "HISS": 4.19, "r²SCAN": 3.53}, "phonon_energy_meV": {"HSE06": 55, "DD-r²SCAN": 57, "HISS": 57, "r²SCAN": 54}, "Huang_Rhys_factor": {"HSE06": 63.0, "DD-r²SCAN": 69.0, "HISS": 71.0, "r²SCAN": 62.0}}], "electron_capture": {"reaction": "Zn_Al–H_i(0) + e⁻ → Zn_Al–H_i(-1)", "centre": "neutral", "energy_released_eV": {"HSE06": 1.74, "DD-r²SCAN": 2.73, "HISS": 2.34, "r²SCAN": 1.77}, "barrier_rests_on_an_extended_curve_in": "HSE06, DD-r²SCAN, HISS and r²SCAN", "Marcus's_barrier_eV": {"HSE06": 0.29, "DD-r²SCAN": 0.15, "HISS": 0.24, "r²SCAN": 0.23}, "absorbed_light_that_frees_the_carrier_eV": {"HSE06": 5.87, "DD-r²SCAN": 7.24, "HISS": 6.92, "r²SCAN": 5.48}, "direct_multiphonon_cross_section_at_300_K_cm²": {"HSE06": 3.4e-20, "DD-r²SCAN": 9.8e-17, "HISS": 2.1e-18, "r²SCAN": 7.4e-20}, "its_range_among_the_hybrids_in_decades": 3.5, "in_HSE06": {"coupling_eV_per_u½Å": 0.046, "coupling_taken_at": "Zn_Al–H_i(-1)", "Sommerfeld_factor_at_300_K": 1.0, "coefficient_at_300_K_cm³_per_s": 6.4e-13, "cross_section_cm²": {"150 K": 2.9e-20, "450 K": 1.6e-19}, "its_activation_energy_near_300_K_eV": 0.05}}, "hole_capture": {"reaction": "Zn_Al–H_i(-1) + h⁺ → Zn_Al–H_i(0)", "centre": "attractive", "energy_released_eV": {"HSE06": 6.37, "DD-r²SCAN": 7.42, "HISS": 7.1, "r²SCAN": 5.38}, "barrier_on_the_curves_eV": {"HSE06": "not found, as the level stops moving", "DD-r²SCAN": "not found, as the level stops moving", "HISS": "not found, as the level stops moving", "r²SCAN": "not found, as the level stops moving"}, "Marcus's_barrier_eV": {"HSE06": 0.4, "DD-r²SCAN": 0.55, "HISS": 0.42, "r²SCAN": 0.22}, "emitted_light_eV": {"HSE06": 2.25, "DD-r²SCAN": 2.91, "HISS": 2.53, "r²SCAN": 1.68}, "no_cross_section": "The curves give none."}, "agreement_between_methods": {"the_level_lies": {"in the gap's upper half": "HSE06, DD-r²SCAN, HISS and r²SCAN"}, "the_electron's_capture_is": {"not inverted": "HSE06, DD-r²SCAN, HISS and r²SCAN"}, "the_hole's_capture_is": {"inverted": "HSE06, DD-r²SCAN, HISS and r²SCAN"}, "range_of_λ_among_the_hybrids_as_percent_of_its_mean": 12}, "atoms_in_HSE06": {"orbital_that_takes_the_carrier": "By Löwdin's projections at x = 0.44 and one k-point, which can make like atoms differ, it has 50% on H1 (mostly s), 20% on O1 (mostly p) and 6% on O2 (mostly p), and 1% on the half of the atoms that is furthest from the defect.", "bonds_and_near_distances_that_change_most_Å_from_0_to_-1": ["O1–H1 0.980 → 2.114", "O1–Al3 2.148 → 1.908", "Zn1–H1 2.001 → 1.771", "O5–Zn1 1.992 → 2.153", "O1–Zn1 2.110 → 1.987", "O1–Al1 2.002 → 1.889"], "columns": "atom | place at x = 0, in Å from the defect's middle | move to x = 1, in Å | moments at x = 0 and 1, in μB | Bader charges likewise", "nearest_atoms": ["Zn1 | -0.55 0.11 -0.83 | 0.15 -0.03 0.17 | 0.00 0.10 | 1.37 1.35", "H1 | 0.55 -0.11 0.83 | -0.95 0.20 0.28 | 0.00 0.39 | 0.61 -0.05", "O1 | 1.29 0.02 0.20 | 0.15 -0.06 -0.12 | 0.00 0.06 | -1.50 -1.63", "O2 | 0.36 -1.36 2.19 | 0.00 -0.08 0.06 | 0.00 0.06 | -1.71 -1.71", "O3 | -1.17 1.70 0.10 | -0.04 0.04 -0.03 | 0.00 0.06 | -1.64 -1.63", "O4 | -1.39 -1.39 0.09 | -0.04 -0.06 -0.01 | 0.00 0.06 | -1.64 -1.63", "O5 | -1.96 0.04 -2.24 | 0.04 0.03 0.05 | 0.00 0.00 | -1.66 -1.68", "Al1 | 2.09 -1.34 1.44 | -0.07 0.05 -0.06 | 0.00 0.01 | 2.58 2.59", "O6 | 0.33 1.41 -2.19 | 0.01 0.00 0.01 | 0.00 0.00 | -1.67 -1.68", "O7 | 0.53 1.46 2.23 | 0.01 0.03 0.02 | 0.00 0.06 | -1.72 -1.71", "O8 | 0.38 -1.22 -2.19 | 0.01 0.00 0.00 | 0.00 0.00 | -1.67 -1.68", "Al2 | 2.04 1.56 0.97 | -0.03 -0.09 -0.06 | 0.00 0.01 | 2.59 2.59", "Al3 | 1.96 -1.35 -1.32 | 0.01 0.07 0.04 | 0.00 0.00 | 2.59 2.59", "O9 | -2.04 0.20 2.22 | -0.05 -0.01 0.03 | 0.00 0.06 | -1.72 -1.71"]}, "curves_in_HSE06": {"columns": "x | Q in u½Å | the cell's energy in eV above its own minimum, of Zn_Al–H_i(0) | of Zn_Al–H_i(-1). Brackets mark a point that the curve leaves out, as one charge's electrons are changing their state there or before it, and a dash one that wasn't obtained.", "points": ["-0.25 | -0.66 | 2.645 | (4.825)", "-0.19 | -0.51 | 1.440 | (3.616)", "-0.14 | -0.36 | 0.629 | (2.800)", "-0.09 | -0.24 | 0.248 | (2.412)", "0.00 | 0.00 | 0.000 | (2.129)", "0.11 | 0.30 | 0.245 | (2.149)", "0.22 | 0.59 | 0.772 | 1.844", "0.33 | 0.89 | 1.379 | 1.332", "0.44 | 1.19 | 1.960 | 0.882", "0.56 | 1.49 | 2.470 | 0.538", "0.67 | 1.78 | 2.894 | 0.291", "0.78 | 2.08 | 3.237 | 0.126", "0.89 | 2.38 | 3.511 | 0.031", "1.00 | 2.68 | 3.728 | 0.000", "1.24 | 3.30 | 4.062 | 0.140", "1.48 | 3.97 | 4.312 | 0.619", "1.72 | 4.59 | 4.516 | 1.434", "1.94 | 5.18 | 4.794 | 2.612"]}, "host_crystal": {"primitive_cell_Å": ["-4.7596 0.0000 0.0000", "2.3798 -4.1219 0.0000", "-2.3798 1.3740 4.3321"], "supercell_matrix": [[-2, -3, -1], [0, 2, -1], [3, 0, -1]], "nearest_image_Å": 12.7, "means_over_directions_in_r²SCAN": {"optical_permittivity": 3.1, "static_permittivity": 10.1, "mean_longitudinal_optical_phonon_meV": 108}, "masses_of_one_band_and_valley_in_HSE06": {"electron": {"density_of_states": 0.38, "harmonic_mean": 0.38}, "hole": {"density_of_states": 2.1, "harmonic_mean": 0.9}}}, "notes_on_the_results": {"notes_with_values_in_HSE06_unless_they_name_another_method": ["This Zn_Al–H_i(0) lies 0.43 eV above the lowest that was found at that charge, and so is metastable. The level between the two charges' lowest states is at 6.80 eV from the valence band's edge.", "Zn_Al–H_i(-1) is never the lowest charge (a negative U), by at least 0.78 eV: 0 and -2 are equal at 6.03 eV from the valence band's edge.", "In HSE06, DD-r²SCAN, HISS and r²SCAN the level stops moving along the line before it reaches the valence band. An excited state, which an extended curve may follow, or other motions could still take it there, so this doesn't show that holes are captured slowly.", "In HSE06, DD-r²SCAN, HISS and r²SCAN an atom moves by over 0.6 Å, so one straight vibration describes the change only roughly."]}, "run_times": ["HSE06 relaxation and search for lower electronic states in our DFT code, 4 runs (191 atoms): 25 to 48 s each on one H100.", "HSE06 in our DFT code: both charges' relaxations, the points of both curves, and the searches for lower electronic states (191 atoms): 240 s on one H100.", "HSE06 relaxation of the perfect supercell, and band edges in the primitive cell, in our DFT code (190 atoms): 22 s on one H200.", "HSE06 electron–phonon couplings with the band edges in our DFT code (191 atoms): 76 s on one H100.", "DD-r²SCAN in our DFT code: both charges' relaxations, the points of both curves, and the searches for lower electronic states (191 atoms): 291 s on one H100.", "DD-r²SCAN relaxation of the perfect supercell, and band edges in the primitive cell, in our DFT code (190 atoms): 14 s on one H200.", "HISS in our DFT code: both charges' relaxations, the points of both curves, and the searches for lower electronic states (191 atoms): 254 s on one H100.", "HISS relaxation of the perfect supercell, and band edges in the primitive cell, in our DFT code (190 atoms): 28 s on one H200.", "r²SCAN in our DFT code: both charges' relaxations, the points of both curves, and the searches for lower electronic states (191 atoms): 753 s on 32 vCPUs (Intel Xeon 6975P-C).", "r²SCAN relaxation of the perfect supercell, and band edges in the primitive cell, in our DFT code (190 atoms): 12 s on 32 vCPUs (AMD EPYC)."]}